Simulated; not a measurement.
{"formula": "YCuS2", "space_group": "Pnma", "property": "core-level binding energy in X-ray photoemission", "of": {"line": "Y 3d5/2"}, "method": {"name": "HSE06 without the valence electrons' spin–orbit coupling, with a core electron taken out of one atom in a supercell of 64 atoms, and the valence electrons relaxed (ΔSCF)", "program": "dft", "known_error": "In our tests without moments, this calculation in HSE06 put 15 measured lines of elements past Ti too low by 0.4 to 2.8 eV, so only differences between one element's crystals should be set against measurements."}, "notes": ["The hole leaves the supercell charged. The DFT code adds 0.25 eV for its periodic images, with the electrons' permittivity of 6.5 to 7.4 that it gives in r²SCAN.", "Counted from the valence band's top, an energy tells as much of that top as of the atom's charge, and a spectrum that is counted from the Fermi level would lie higher.", "The energies are the calculation's own, with no measured line to set their scale. In the supercell, the DFT code's search for a lower state of the electrons was off. Satellites, vibrations and surfaces are left out.", "The remaining notes are on the crystal's structure and ground state.", "r²SCAN puts Cu's and Ag's filled d levels too high, so such a compound's gap is typically 0.6 to 1.1 eV too narrow, and can close."], "values": {"binding_energy_from_the_valence_band_top_eV": 155.38, "counted_from": "the valence band's top"}, "structure": {"cell": {"a": 13.454, "b": 3.946, "c": 6.245}, "sites": [["Y", "4c", 0.1345, 0.25, 0.0023], ["Cu", "4c", 0.4565, 0.25, 0.1218], ["S", "4c", 0.2979, 0.25, 0.2562], ["S", "4c", 0.4612, 0.25, 0.7461]], "relaxed_in": "r²SCAN", "starting_structure": "a measured one from the Crystallography Open Database"}, "ground_state": {"method": "r²SCAN", "program": "dft", "energy_above_hull_meV_per_atom": 0, "magnetic_order": "none"}, "notes_on_the_results": {"notes": ["The same calculation in plain r²SCAN gives 157.14 eV. Part of that difference is the core's own, and alike in all of the element's crystals."]}, "run_times": {"this_property": ["HSE06 single point (16 atoms, 32 k-points): 19 s on 16 vCPUs (AMD EPYC).", "r²SCAN DFPT permittivity and Born charges with their ground state (16 atoms, 64 k-points, 64-point k-mesh for the density and further k-points of its own for the field's response): 40 s on 16 vCPUs (AMD EPYC).", "pydefect, image-charge correction: 2 s on 4 vCPUs (Intel Xeon).", "HSE06 ΔSCF core-level binding energy from a ground state and a spin-polarised core-hole run (64 atoms, 8 k-points): 31 min on 32 vCPUs (Intel Xeon).", "r²SCAN single point (16 atoms, 32 k-points): 12 s on 4 vCPUs (AMD EPYC).", "r²SCAN ΔSCF core-level binding energy from a ground state and a spin-polarised core-hole run (64 atoms, 8 k-points): 82 s on 16 vCPUs (AMD EPYC).", "Together these used 17 vCPU-hours."]}}